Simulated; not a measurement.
{"formula": "SrNiTeO6", "space_group": "P312", "property": "large polarons", "method": {"name": "r²SCAN+U (U = 2.4 eV on Ni), by Fröhlich's model and Feynman's solution of it, from the band masses, the Born charges and the vibrations at Γ", "program": "dft", "known_error": "In our tests on six simple semiconductors and halides, the electrons' coupling lay within 20% of the value that follows from measurements in five (listed by Devreese, arXiv:cond-mat/0004497) and was half of it in CuCl (whose measured phonon we took from memory), and holes, edges of d or f bands and compounds of Pb, Bi or Po weren't tested."}, "notes": ["Spin–orbit coupling is left out. Where an edge is made of the levels of Te, other than s levels, it can change that carrier's mass severalfold, and the other values change with the mass.", "Masses are in electron masses, at the polar phonons' energy from each band edge, and α is the Fröhlich coupling. The model leaves out short-range forces, which can trap a carrier whatever its α.", "Here k is in the reciprocal vectors of the cell that is given.", "The remaining notes are on the crystal's structure and ground state.", "In a compound of low-spin Fe, Co or Ni without moments, the gap in r²SCAN+U can be too wide as well as too narrow."], "caution": "Some of these results are doubtful; see the notes after them.", "structure": {"cell": {"a": 5.012, "c": 5.459}, "sites": [["Sr", "1a", 0, 0, 0], ["Ni", "1d", "1/3", "2/3", 0.5], ["Te", "1f", "2/3", "1/3", 0.5], ["O", "6l", 0.0079, 0.3811, 0.6956]], "relaxed_in": "r²SCAN+U (U = 2.4 eV on Ni)", "starting_structure": "a calculated one from the Alexandria database"}, "values": {"electron_frohlich_coupling": 3.33, "electron_polaron_binding_meV": 164, "electron_polaron_mass_m_e": 5.7, "hole_frohlich_coupling": 4.5, "hole_polaron_binding_meV": 230, "hole_polaron_mass_m_e": 20, "mean_longitudinal_polar_phonon_meV": 47}, "ground_state": {"method": "r²SCAN+U", "program": "dft", "energy_above_hull_meV_per_atom": 5, "magnetic_order": "none"}, "notes_on_the_results": {"notes": ["ε∞ is 4.69 and ε₀ is 9.90, and 1/ε∞ − 1/ε₀, as a mean over directions, is 0.115. The longitudinal polar modes that screen most lie between 20 and 89 meV. One mean stands for them only roughly.", "Electrons, at a point near k = (0.66, −0.32, 0.18): the conductivity mass is 2.7, and α uses ⟨√m⟩² = 2.6. Summed over the polar modes, α is 3.33, and with a mean phonon of 47 meV the length √(ħ/2mω) is 5.6 Å. The polaron is bound by 164 meV, and its mass is 5.7. So heavy a carrier, with so short a length, may really be a small polaron, which this model doesn't describe.", "Holes, at a point near k = (0.35, 0.31, 0.02): the conductivity mass is 6.1, and α uses ⟨√m⟩² = 5.1. Summed over the polar modes, α is 4.50, and with a mean phonon of 48 meV the length √(ħ/2mω) is 4.0 Å. The polaron is bound by 230 meV, and its mass is 20. So heavy a carrier, with so short a length, may really be a small polaron, which this model doesn't describe.", "Each band within 0.12 eV of an edge is calculated out to 0.4 Å⁻¹ from it, and interpolated smoothly between the calculated directions. The conductivity mass is from the carriers' mean squared speed in those bands, by Boltzmann's weights. Their kT is set to two fifths of the phonons' energy, so that a parabolic band's current would be carried at that energy.", "For the coupling and the range of masses, a band is taken as a parabola in each direction, which understates α and the polaron's mass where it flattens further out. Where it doesn't reach the phonons' energy, the parabola is fitted where it comes nearest to that, and is rough. In the coupling, a split-off band counts by its Boltzmann factor at 300 K, or is left out if it's over 0.04 eV away and flat in some direction. A polaron's mass is the conductivity mass times the factor that Feynman's whole solution gives for the ellipsoid that best fits its band."]}, "run_times": {"this_property": ["r²SCAN+U DFPT Γ-point phonons, permittivity and Born charges with their ground state (9 atoms, 150 k-points, further k-points of its own for the field's response): 28 s on 16 vCPUs (AMD EPYC).", "r²SCAN+U single point with band energies, 2 runs (9 atoms, 448 k-points, bands at 197 k-points): 9 to 11 s each on 16 vCPUs (AMD EPYC).", "r²SCAN+U single point with band energies, 2 runs (9 atoms, 448 k-points, bands at 1 k-point): 13 to 15 s each on 4 vCPUs.", "Together these used 15 vCPU-minutes."]}}